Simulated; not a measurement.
{"title": "Cl• breaking the last Si–O back bond of (*O)SiF₃, from the Si side, on amorphous SiO₂ with 4.1 F per nm² (after 1 HF), at site 2", "sort": "a radical's attack on the last back bond", "process": "chemical etching, by neutral molecules or atoms in a vacuum, with no ions, light or solvent", "equation": "(*O)SiF₃ + Cl(g) → *O• + SiClF₃(g)", "notation": "A star marks an atom that is bound to the rest of the solid, a dot a dangling bond, and (g) one molecule or atom in the gas.", "surface": "amorphous SiO₂ with 4.1 F per nm². The surface had already been through (*O)₂SiF₂ + HF(g) → (*O)SiF₃ + *OH. Each earlier step gave the lowest such product that a search found, whatever its barrier. The values are those of this slab's site 2 alone, and a glass's other sites can differ widely, even with the same formula.", "molecules": ["Cl, chlorine atom"], "series": [{"series": "A radical breaks one of a surface atom's bonds (the surface: amorphous SiO₂ with 4.1 F per nm²; the site: 2; the bond: to *O (a back bond); the atom's end groups: F₃; the atom's bonds to the solid: 1; the atom that the radical attacks: the reacting one; the earlier steps: 1 × HF)", "what_changes": "the etchant", "here": "Cl"}, {"series": "A radical breaks one of a surface atom's bonds (the etchant: Cl; the atom's end groups: F₃; the atom's bonds to the solid: 1; the atom that the radical attacks: the reacting one; the earlier steps: 1 × HF; the kind of bond: one to the solid)", "what_changes": "the surface and its site", "here": "amorphous SiO₂ with 4.1 F per nm²; site 2; (*O)SiF₃; bond to *O (a back bond)"}, {"series": "A radical breaks one of a surface atom's bonds (the etchant: Cl; the surface: amorphous SiO₂ with 4.1 F per nm²; the site: 2; the atom's end groups at first: F₂; the atom that the radical attacks: the reacting one; the kind of bond: one to the solid; the earlier steps' gas: HF)", "what_changes": "the number of earlier steps on that atom", "here": "1, (*O)SiF₃, bond to *O (a back bond)"}], "method": {"slab": "The slab was cut from a glass that the learned potential PET-MAD-S 1.6 quenched from the melt, and that r²SCAN+rVV10 relaxed to zero stress. Its lower part is held, and the cut bonds there are capped with H or OH. That potential chose which silanols to condense, and annealed the top, and r²SCAN+rVV10 then chose among several forms. F took the place of every silanol's OH, and one Si bears two. For this record DFT relaxed all but the 34 held atoms of the slab's 97 (Si₂₉H₇O₅₄F₇), in a periodic cell of 12.05 by 12.04 Å at 91° (1.45 nm²) that is 27.5 Å high.", "dft": "Plane-wave PAW DFT in our DFT code, with a cutoff of 570 eV (around which the plane waves fade out), the Γ point alone, Gaussian smearing of 0.01 eV and a dipole correction. Each gas is one molecule in a box, at the same cutoff. Structures were converged on r²SCAN+rVV10's own forces, to 0.03 eV/Å unless a doubt says otherwise, by our optimiser, in which a learned potential only chooses the next point. Each energy is then a single point with a search for lower electronic states, magnetic ones included. The values in HSE06-D3(BJ), rev-vdW-DF2, RPBE and ωB97M-V are such single points on r²SCAN+rVV10's structures, and not those methods' own minima or saddles. RPBE has no dispersion term, so can put a state that dispersion binds, as it does a large adsorbed molecule, far too high. VASP 6.6.1 repeated r²SCAN+rVV10's single points, with its own PAW datasets and a cutoff of 600 eV.", "search": "Paths were searched with the potential PET-MAD (PET-MAD-S 1.6, learned from r²SCAN without spin), with D3(BJ) added. From 1 choice of reacting atoms it relaxed 100 poses with the bonds half made, tried to climb from 7 of them to saddles, and drove the bonds from 10 other starts, and found 9 paths, repeats included. 2 of the lowest paths were then tried in DFT. The record gives one that runs downhill from the gas if there is one, and otherwise the lowest, preferring those without side reactions. Each saddle has a negative curvature in DFT, and was followed down on both sides. A lower path, or another reaction altogether, may exist. Any barrier between the gas and the path's start wasn't searched for in DFT. Beside those counts, a second search from 23 new starts, with another learned potential, offered DFT one further path. The path that is given came from it. Paths that begin after some other reaction were refused. The lowest product was also sought by a second search, from new starts. In a further try DFT led the etchant to the bond along 5 open lines, which PET-MAD had helped to choose. On a line, one of the etchant's atoms was held near points 0.2 Å apart while the rest relaxed roughly, and was then let go. Saddles were sought freely from the humps of any line that ended as asked. Of 5 starts, none gave the step's new bonds with no other change, and none took the etchant to another atom or bond. The adsorbed complex was relaxed from a minimum that this try or an earlier search had met.", "clusters": "A value “on a cluster” is the slab's in ωB97M-V, plus the named method's less ωB97M-V's on H3ClF3OSi2, which is cut from each structure around the reacting atoms, with H on its 3 cut bonds. A gas is its own cluster. Those runs are our DFT code's, all-electron and scalar-relativistic, with the functionals in x2c-TZVPPall with added diffuse functions, and with no counterpoise correction. CCSD(T) is on restricted Hartree–Fock orbitals, with a frozen core and frozen natural orbitals, in x2c-TZVPPall, and MP2 adds the step to x2c-QZVPPall with diffuse functions, without extrapolating. Whatever the cluster leaves out, such as most of a molecule's binding by dispersion, stays the hybrid's. As a test of the cut, the change from r²SCAN+rVV10 to ωB97M-V in the barrier differs by 0.02 eV between cluster and slab, or 2% of that value.", "zero_point_terms": "They are harmonic, from the vibrations of 7 atoms at and around the reacting bonds, with all the others held.", "warnings": "The optimiser's points go through the program's interface for dynamics, which can warn of a trajectory's energy whenever the search jumps to an unrelated structure. A real change of electronic state at a given structure shows against its single point, and is then listed as a doubt."}, "known_errors": ["For five abstractions of H from silanes and germane by H or Br atoms in the gas, whose measured activation energies are 0.03 to 0.22 eV, r²SCAN+rVV10 and HSE06-D3(BJ) gave no barrier, and CCSD(T) on r²SCAN+rVV10's paths was 67% too low, so all missed our mark. The highest step of one atom's removal didn't predict the measured activation energies of eight whole etches of Si and SiO₂, and missed our mark. Three of those, all by halogens or their atoms, had a stage for which no path to a stable product was found, and the other five were off by 0.8 eV on average (about 80%).", "In a random 44 steps with a whole barrier, a harder search from another seed moved that by a mean 0.04 eV (3%), and lowered no highest saddle by over 0.05 eV, but in two it found only a barrier 0.3 or 0.5 eV (5 or 48%) higher. Of eight with a partial or stray path, it lowered one by 1.05 eV (75% of those barriers' mean). Of 11 with no barrier, it gave a saddle in one. ", "Energies are electronic ones, extrapolated to no smearing, with no zero-point, thermal or entropy terms and no spin–orbit coupling. They hold for this slab and coverage, and the slab's size wasn't varied for this case.", "A surface that earlier steps prepared may not be in its lowest form. ", "A radical's barrier depends on the side from which it comes, and even a harder search can miss the best side. "], "doubts": ["Semilocal DFT spreads an unpaired electron too widely, which usually lowers a radical's barriers, and can remove them.", "Spin–orbit coupling is left out. It lowers a free halogen atom more than a bound one, so energies from the gas are too low, slightly for Cl and most for I."], "reacting_bonds": {"mechanism_searched": "The radical binds to the reacting Si atom, and the bond parts. An attack on the bond's other atom is another step.", "site_and_mechanism": "directly", "bonds_to_form": ["Si72–Cl98"], "bonds_to_break": ["Si72–O70"]}, "outcome": "One saddle was found on the path. The step's largest rise is from the adsorbed complex to the products apart.", "values": [{"quantity": "barrier", "definition": "The energy of the saddle less that of the adsorbed complex. The path itself starts 0.11 eV above the latter, and no barrier between those two was calculated.", "eV": {"r²SCAN+rVV10": 1.05, "CCSD(T) on a cluster": 1.59, "HSE06-D3(BJ)": 1.16, "rev-vdW-DF2": 0.94, "RPBE": 0.88, "ωB97M-V": 1.33, "r²SCAN+rVV10 in VASP": 1.06}, "agreement": "The slab's 4 methods with dispersion span 0.39 eV, or 37% of r²SCAN+rVV10's value.", "zero_point_term_to_add_eV": {"r²SCAN+rVV10": -0.03}}, {"quantity": "saddle's energy from the gas", "definition": "The energy of the saddle less that of the reactants apart. It's negative where the saddle lies below the gas's level.", "eV": {"r²SCAN+rVV10": 0.8, "CCSD(T) on a cluster": 1.41, "HSE06-D3(BJ)": 0.99, "rev-vdW-DF2": 0.71, "RPBE": 0.99, "ωB97M-V": 1.14, "r²SCAN+rVV10 in VASP": 0.81}, "agreement": "The slab's 4 methods with dispersion agree on the sign, and span 0.43 eV, or 54% of r²SCAN+rVV10's value. RPBE, without dispersion, has the same sign as r²SCAN+rVV10.", "zero_point_term_to_add_eV": {"r²SCAN+rVV10": -0.01}}, {"quantity": "reverse barrier", "definition": "The energy of the saddle less that of the path's end.", "eV": {"r²SCAN+rVV10": 0.03, "CCSD(T) on a cluster": 0.09, "HSE06-D3(BJ)": 0.06, "rev-vdW-DF2": 0.0, "RPBE": 0.07, "ωB97M-V": 0.06, "r²SCAN+rVV10 in VASP": 0.04}, "agreement": "The slab's 4 methods with dispersion span 0.06 eV.", "zero_point_term_to_add_eV": {"r²SCAN+rVV10": 0.0}}, {"quantity": "largest rise", "definition": "Each method's own largest rise from one state to a later one, between the reactants and the products, among the states that it calculated. In r²SCAN+rVV10 it's from the adsorbed complex to the products apart.", "eV": {"r²SCAN+rVV10": 1.5, "CCSD(T) on a cluster": 1.79, "HSE06-D3(BJ)": 1.51, "rev-vdW-DF2": 1.38, "RPBE": 0.99, "ωB97M-V": 1.6, "r²SCAN+rVV10 in VASP": 1.51}, "agreement": "The slab's 4 methods with dispersion span 0.22 eV, or 15% of r²SCAN+rVV10's value.", "zero_point_term_to_add_eV": {"r²SCAN+rVV10": -0.05}}, {"quantity": "adsorption energy", "definition": "The energy of the adsorbed complex less that of the reactants apart. It's negative where the gas binds, before it reacts. Only places near the reacting sites were searched.", "eV": {"r²SCAN+rVV10": -0.25, "CCSD(T) on a cluster": -0.18, "HSE06-D3(BJ)": -0.17, "rev-vdW-DF2": -0.23, "RPBE": 0.11, "ωB97M-V": -0.19, "r²SCAN+rVV10 in VASP": -0.25}, "agreement": "The slab's 4 methods with dispersion agree on the sign, and span 0.08 eV, or 32% of r²SCAN+rVV10's value. RPBE, without dispersion, has the opposite sign to r²SCAN+rVV10.", "zero_point_term_to_add_eV": {"r²SCAN+rVV10": 0.01}}, {"quantity": "reaction energy", "definition": "The energy of the products apart less that of the reactants apart. It's negative where the step releases energy. The surface after was relaxed from this path's end, and may not be in its lowest form.", "eV": {"r²SCAN+rVV10": 1.24, "CCSD(T) on a cluster": 1.61, "HSE06-D3(BJ)": 1.34, "rev-vdW-DF2": 1.14, "RPBE": 0.74, "ωB97M-V": 1.41, "r²SCAN+rVV10 in VASP": 1.25}, "agreement": "The slab's 4 methods with dispersion agree on the sign, and span 0.27 eV, or 22% of r²SCAN+rVV10's value. RPBE, without dispersion, has the same sign as r²SCAN+rVV10.", "zero_point_term_to_add_eV": {"r²SCAN+rVV10": -0.04}}, {"quantity": "reaction energy before anything leaves", "definition": "The energy of the path's end less that of the reactants apart.", "eV": {"r²SCAN+rVV10": 0.77, "CCSD(T) on a cluster": 1.32, "HSE06-D3(BJ)": 0.93, "rev-vdW-DF2": 0.7, "RPBE": 0.92, "ωB97M-V": 1.07, "r²SCAN+rVV10 in VASP": 0.77}, "agreement": "The slab's 4 methods with dispersion agree on the sign, and span 0.37 eV, or 48% of r²SCAN+rVV10's value. RPBE, without dispersion, has the same sign as r²SCAN+rVV10.", "zero_point_term_to_add_eV": {"r²SCAN+rVV10": -0.01}}, {"quantity": "desorption energy of what leaves", "definition": "The energy of the products apart less that of the path's end. It includes the surface's relaxation afterwards, and no barrier to it was searched for.", "eV": {"r²SCAN+rVV10": 0.47, "CCSD(T) on a cluster": 0.29, "HSE06-D3(BJ)": 0.41, "rev-vdW-DF2": 0.44, "RPBE": -0.17, "ωB97M-V": 0.34, "r²SCAN+rVV10 in VASP": 0.48}, "agreement": "The slab's 4 methods with dispersion agree on the sign, and span 0.13 eV, or 28% of r²SCAN+rVV10's value. RPBE, without dispersion, has the opposite sign to r²SCAN+rVV10.", "zero_point_term_to_add_eV": {"r²SCAN+rVV10": -0.03}}], "rate_constants": {"about": "log₁₀ of rates in s⁻¹ over one saddle at one site, by harmonic transition-state theory. Each takes its method's energies, and r²SCAN+rVV10's quantum vibrations of the atoms that the zero-point terms cover, with those under 50 cm⁻¹ raised to that. The spread is that of the methods with dispersion. It isn't the whole error, since tunnelling, other paths, anharmonic motion and the other atoms' entropy are left out. None is given where a barrier is too low for the theory, or from a molecule that the method binds by under 3kT. They haven't been checked against measurements, and aren't rates of growth or etching.", "tables": [{"of": "From the gas over the saddle. It's for a free site and an ideal gas at 1 Torr, and holds while adsorbed molecules mostly desorb again. None is given where they would mostly fill the site. The products lie above this saddle, so the whole step can be far slower.", "rates": [{"celsius": 25, "log10_per_second": {"r²SCAN+rVV10": -9.5, "CCSD(T) on a cluster": -19.9, "HSE06-D3(BJ)": -12.7, "rev-vdW-DF2": -8.0, "RPBE": -12.7, "ωB97M-V": -15.2}, "spread_in_decades": 11.9}, {"celsius": 250, "log10_per_second": {"r²SCAN+rVV10": -3.8, "CCSD(T) on a cluster": -9.7, "HSE06-D3(BJ)": -5.6, "rev-vdW-DF2": -2.9, "RPBE": -5.6, "ωB97M-V": -7.0}, "spread_in_decades": 6.8}, {"celsius": 600, "log10_per_second": {"r²SCAN+rVV10": -0.7, "CCSD(T) on a cluster": -4.2, "HSE06-D3(BJ)": -1.7, "rev-vdW-DF2": -0.1, "RPBE": -1.7, "ωB97M-V": -2.6}, "spread_in_decades": 4.1}]}, {"of": "From the adsorbed complex over the saddle. The molecule can desorb instead, so this doesn't rank gases by how readily they react. The products lie above this saddle, so the whole step can be far slower.", "rates": [{"celsius": 25, "log10_per_second": {"r²SCAN+rVV10": -5.5, "CCSD(T) on a cluster": -14.6, "HSE06-D3(BJ)": -7.3, "rev-vdW-DF2": -3.6, "RPBE": null, "ωB97M-V": -10.1}, "spread_in_decades": 11.0}, {"celsius": 250, "log10_per_second": {"r²SCAN+rVV10": 2.0, "CCSD(T) on a cluster": -3.2, "HSE06-D3(BJ)": 0.9, "rev-vdW-DF2": 3.1, "RPBE": null, "ωB97M-V": -0.7}, "spread_in_decades": 6.3}, {"celsius": 600, "log10_per_second": {"r²SCAN+rVV10": 6.0, "CCSD(T) on a cluster": null, "HSE06-D3(BJ)": null, "rev-vdW-DF2": null, "RPBE": null, "ωB97M-V": null}}]}, {"of": "Backwards from the path's end over the saddle. The molecule can desorb instead, so this doesn't rank gases by how readily they react.", "rates": [{"celsius": 25, "log10_per_second": {"r²SCAN+rVV10": null, "CCSD(T) on a cluster": 10.6, "HSE06-D3(BJ)": 11.2, "rev-vdW-DF2": null, "RPBE": null, "ωB97M-V": 11.1}}, {"celsius": 250, "log10_per_second": {"r²SCAN+rVV10": null, "CCSD(T) on a cluster": 11.3, "HSE06-D3(BJ)": 11.6, "rev-vdW-DF2": null, "RPBE": null, "ωB97M-V": 11.5}}, {"celsius": 600, "log10_per_second": {"r²SCAN+rVV10": null, "CCSD(T) on a cluster": 11.6, "HSE06-D3(BJ)": 11.8, "rev-vdW-DF2": null, "RPBE": null, "ωB97M-V": 11.8}}]}]}, "notes": ["A separate search over sites and conformers found no product of this equation alone that lies more than 0.05 eV below this path's."], "states": {"about": "All of these are r²SCAN+rVV10's, unless a key names another method. An atom's number is its place in the cell, and a bonded neighbour is any atom within about 1.3 times the sum of the covalent radii, which at a saddle can be a mere contact. Energies count from the surface before the step, with any arriving gas far away. An imaginary wavenumber is from DFT's curvature along a direction that the optimiser's model gave, so its size is a lower limit. Atoms' moments are Hirshfeld's. A slab's gap and edges are those of the whole thin slab at its k-points, surface states and underside included, so they aren't the material's own. Where a molecule has no bound empty level, its LUMO is a state of its box. The dipole is the whole cell's, and is positive where its positive end is on top.", "in_order": [{"state": "the surface before the step", "is": "a minimum", "lengths_Å": {"Si72–O70": 1.6}, "bonded_neighbours_Å": {"O70": "Si72 1.60, Si79 1.60", "Si72": "F93 1.56, F96 1.56, F92 1.57, O70 1.60"}, "bader_charges_e": {"O70": -1.67, "Si72": 3.39}, "gap_eV": {"r²SCAN+rVV10": 6.46, "HSE06-D3(BJ)": 7.63}, "band_edges_from_the_vacuum_eV": {"r²SCAN+rVV10": {"highest_filled": -8.77, "lowest_empty": -2.31}, "HSE06-D3(BJ)": {"highest_filled": -9.74, "lowest_empty": -2.11}}, "dipole_e_Å": -0.81, "angles_deg": {"Si72–O70–Si79": 141}}, {"state": "the arriving gas", "is": "an atom of Cl", "bonded_neighbours_Å": {"Cl98": "none"}, "bader_charges_e": {"Cl98": 0.0}, "moments_muB": {"molecule": 1.0, "Cl98": 1.0}}, {"state": "the adsorbed complex", "is": "a minimum off the path, the lowest that was found with the gas whole, which may lie at another site", "energy_eV": -0.25, "lengths_Å": {"Cl98–O76": 2.77, "Cl98–Si67": 3.39}, "bonded_neighbours_Å": {"Si67": "O59 1.61, O73 1.62, O76 1.62, O61 1.63", "O76": "Si69 1.61, Si67 1.62", "Cl98": "none"}, "bader_charges_e": {"Si67": 3.36, "O76": -1.63, "Cl98": -0.04}, "moments_muB": {"cell": 1.0, "Cl98": 0.9}, "gap_eV": {"r²SCAN+rVV10": 1.4, "HSE06-D3(BJ)": 2.68}, "dipole_e_Å": -0.87}, {"state": "the path's start", "is": "a minimum", "energy_eV": -0.14, "lengths_Å": {"Si72–Cl98": 3.37, "Si72–O70": 1.61}}, {"state": "the saddle", "is": "a saddle", "energy_eV": 0.8, "lengths_Å": {"Si72–Cl98": 2.07, "Si72–O70": 2.27}, "angles_deg": {"O70–Si72–Cl98": 66}, "imaginary_wavenumber_per_cm": 97, "bonded_neighbours_Å": {"O70": "Si79 1.65, Si72 2.27", "Si72": "F92 1.56, F96 1.56, F93 1.57, Cl98 2.07, O70 2.27", "Cl98": "Si72 2.07"}, "bader_charges_e": {"O70": -1.1, "Si72": 3.33, "Cl98": -0.51}, "moments_muB": {"cell": 1.0, "O70": 0.6, "Cl98": 0.33}, "gap_eV": {"r²SCAN+rVV10": 1.36, "HSE06-D3(BJ)": 2.79}, "dipole_e_Å": -0.5}, {"state": "the path's end", "is": "a minimum", "energy_eV": 0.77, "lengths_Å": {"Si72–Cl98": 2.05, "Si72–O70": 2.67}, "bonded_neighbours_Å": {"O70": "Si79 1.64", "Si72": "F92 1.56, F96 1.56, F93 1.56, Cl98 2.05", "Cl98": "Si72 2.05"}, "bader_charges_e": {"O70": -1.02, "Si72": 3.33, "Cl98": -0.59}, "moments_muB": {"cell": 1.0, "O70": 0.69, "Cl98": 0.23}, "gap_eV": {"r²SCAN+rVV10": 1.53, "HSE06-D3(BJ)": 2.98}, "dipole_e_Å": -0.47}, {"state": "the surface after the step", "is": "a minimum", "bonded_neighbours_Å": {"O70": "Si79 1.64"}, "bader_charges_e": {"O70": -0.9}, "moments_muB": {"cell": 1.0, "O70": 0.83}, "gap_eV": {"r²SCAN+rVV10": 2.03, "HSE06-D3(BJ)": 3.65}, "band_edges_from_the_vacuum_eV": {"r²SCAN+rVV10": {"highest_filled": -8.6, "lowest_empty": -6.57}, "HSE06-D3(BJ)": {"highest_filled": -9.61, "lowest_empty": -5.96}}, "dipole_e_Å": -0.75}, {"state": "the leaving gas", "is": "a molecule of SiClF₃", "lengths_Å": {"Si72–Cl98": 2.0}, "bonded_neighbours_Å": {"Si72": "F96 1.56, F92 1.56, F93 1.56, Cl98 2.00", "Cl98": "Si72 2.00"}, "bader_charges_e": {"Si72": 3.32, "Cl98": -0.77}, "homo_lumo_gap_eV": {"r²SCAN+rVV10": 8.66, "HSE06-D3(BJ)": 9.2}}]}, "structures": {"about": "Positions in Å of the reacting groups and the atoms that hold them, with the vacuum along +z. The minima and saddles are r²SCAN+rVV10's. The slab is periodic in its plane, so two bonded atoms may be printed a cell apart.", "the path's start": "O70 9.93 6.40 15.41; Si72 8.81 7.53 15.62; Si79 11.50 6.33 15.02; F92 8.91 8.56 14.44; F93 9.03 8.30 16.96; F96 7.38 6.89 15.65; Cl98 9.46 4.98 17.72", "the saddle": "O70 9.69 6.71 14.97; Si72 8.50 8.21 16.19; Si79 11.31 6.45 14.90; F92 9.52 9.23 15.59; F93 7.75 9.00 17.32; F96 7.36 7.72 15.23; Cl98 9.34 6.69 17.32", "the path's end": "O70 9.68 6.68 14.85; Si72 8.30 8.40 16.36; Si79 11.30 6.44 14.88; F92 9.38 9.33 15.74; F93 7.54 9.17 17.48; F96 7.26 7.86 15.34; Cl98 9.21 6.82 17.29"}, "notes_on_the_results": {"doubts": ["This is one patch of 1.5 nm² of one glass, whose sites differ from each other and from other patches'. It has strained small rings, and hollows about 5 Å deep. Its highest filled level lies at its back."]}, "run_times": ["search for the lowest product with the learned potential PET-MAD and D3(BJ), 2 runs (97 to 98 atoms): 404 to 509 s each on 16 vCPUs (AMD EPYC).", "r²SCAN+rVV10 relaxation in our DFT code, with the learned potential PET-MAD choosing the steps, 12 runs (93 to 98 atoms): 36 to 1,948 s each on 16 vCPUs (AMD EPYC, Intel Xeon).", "r²SCAN+rVV10 single point in our DFT code, with a search for lower electronic states, 15 runs (93 to 98 atoms): 72 to 363 s each on 16 vCPUs (AMD EPYC, AMD EPYC 9755, Intel Xeon, Intel Xeon 6975P-C).", "r²SCAN+rVV10 relaxation of a molecule in our DFT code, with the learned potential PET-MAD choosing the steps, 4 runs (1 to 5 atoms): 11 to 77 s each on 8 vCPUs (AMD EPYC).", "r²SCAN+rVV10 single point of a molecule in our DFT code, with a search for lower electronic states, 4 runs (1 to 5 atoms): 17 to 131 s each on 8 vCPUs (AMD EPYC, AMD EPYC 9755).", "relaxations with the learned potential PET-MAD and D3(BJ) (97 atoms): 203 s on 8 vCPUs (Intel Xeon).", "search for the step's paths with the learned potential PET-MAD and D3(BJ) (98 atoms): 2,023 s on 16 vCPUs (AMD EPYC).", "starts for a second search with the learned potential PET-MAD and D3(BJ) (98 atoms): 275 s on 8 vCPUs (Intel Xeon).", "searches for saddles and their ends with a learned potential, and not DFT (98 atoms): 56 s on one shared H100.", "single points on a second search's paths with the learned potential PET-MAD and D3(BJ) (98 atoms): 72 s on 4 vCPUs (AMD EPYC).", "r²SCAN+rVV10 search for saddles and their ends in our DFT code, with the learned potential PET-MAD choosing the steps (98 atoms): 20,481 s on 16 vCPUs (Intel Xeon).", "first guesses at the step's saddles with the learned potential PET-MAD and D3(BJ) (98 atoms): 533 s on 16 vCPUs (AMD EPYC).", "relaxations with a learned potential, and not DFT (93 atoms): 20 s on one shared H100.", "checks of the proposed structures with the learned potential PET-MAD and D3(BJ) (98 atoms): 76 s on 8 vCPUs (Intel Xeon).", "rev-vdW-DF2 single point of a molecule in our DFT code, with a search for lower electronic states, 2 runs (1 to 5 atoms): 27 to 84 s each on 8 vCPUs (AMD EPYC).", "RPBE single point of a molecule in our DFT code, with a search for lower electronic states, 2 runs (1 to 5 atoms): 15 to 26 s each on 8 vCPUs (AMD EPYC).", "HSE06-D3(BJ) single point of a molecule in our DFT code, with a search for lower electronic states, 2 runs (1 to 5 atoms): 30 to 34 s each on 8 vCPUs (AMD EPYC).", "ωB97M-V single point of a molecule in our DFT code, with a search for lower electronic states, 2 runs (1 to 5 atoms): 66 to 475 s each on 8 vCPUs (AMD EPYC, Intel Xeon).", "rev-vdW-DF2 single point in our DFT code, with a search for lower electronic states (97 atoms): 73 s on 16 vCPUs (Intel Xeon).", "RPBE single point in our DFT code, with a search for lower electronic states (97 atoms): 81 s on 16 vCPUs (Intel Xeon).", "HSE06-D3(BJ) single point in our DFT code, with a search for lower electronic states (97 atoms): 13 s on one H100.", "ωB97M-V single point in our DFT code, with a search for lower electronic states (97 atoms): 25 s on one H100.", "rev-vdW-DF2 single points on 4 structures in our DFT code, with a search for lower electronic states, 2 runs (98 atoms): 223 to 332 s each on 16 vCPUs (AMD EPYC, Intel Xeon).", "RPBE single points on 4 structures in our DFT code, with a search for lower electronic states, 2 runs (98 atoms): 161 to 214 s each on 16 vCPUs (AMD EPYC, Intel Xeon).", "HSE06-D3(BJ) single points on 4 structures in our DFT code, with a search for lower electronic states, 2 runs (98 atoms): 65 to 70 s each on one H100.", "ωB97M-V single points on 4 structures in our DFT code, with a search for lower electronic states, 2 runs (98 atoms): 133 to 156 s each on one H100.", "r²SCAN+rVV10 force constants by finite differences in our DFT code, 6 runs (93 to 98 atoms): 580 to 1,373 s each on 16 vCPUs (AMD EPYC, Intel Xeon).", "r²SCAN+rVV10 force constants by finite differences in our DFT code, 2 runs (1 to 5 atoms): 99 to 150 s each on 8 vCPUs (AMD EPYC).", "search for open lines to the bond with the learned potential PET-MAD and D3(BJ) (98 atoms): 1,301 s on 16 vCPUs (AMD EPYC).", "r²SCAN+rVV10 search for a direct attack in our DFT code, with the learned potential PET-MAD choosing the steps, 5 runs (98 atoms): 1,162 to 3,617 s each on 16 vCPUs (AMD EPYC, Intel Xeon).", "single points of a molecule or a capped cluster in HSE06-D3(BJ), ωB97M-V, r²SCAN+rVV10, in a triple-zeta basis, in our DFT code, 7 runs (1 to 10 atoms): 4 to 85 s each on 8 vCPUs (AMD EPYC, Intel Xeon, Intel Xeon 6975P-C).", "CCSD(T) of a molecule or a capped cluster in a triple-zeta basis, with MP2 in a quadruple-zeta one, in our DFT code, 4 runs (9 to 10 atoms): 25 to 444 s each on 16 vCPUs (AMD EPYC, AMD EPYC 9755, Intel Xeon).", "CCSD(T) of a molecule or a capped cluster in a triple-zeta basis, with MP2 in a quadruple-zeta one, in our DFT code, 3 runs (1 to 5 atoms): 3 to 14 s each on 8 vCPUs (AMD EPYC)."]}